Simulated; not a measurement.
{"formula": "CsCrP2O7", "space_group": "P2_1/c", "property": "surface energy and band edges", "of": {"face": "(1 1 0)", "termination": "O, with CsO at 0.20 Å and Cs at 0.85 Å beneath it as cut"}, "method": {"name": "r²SCAN+U (U = 1 eV on Cr) on a slab, with HSE06 for the band edges that are marked so", "program": "dft", "known_error": "Magnets with a gap are untested, and on ten faces of other crystals ionisation energies were on average 0.8 eV too low in r²SCAN and 0.4 eV off in HSE06, and up to 1.7 and 1.1 too low. No slab in those tests had a U."}, "notes": ["The slab was started in the crystal's magnetic order, and no other was tried at the face.", "The band edges are the crystal's own, and leave out the face's states in the gap.", "The moments are sizes, for each element's outermost atoms, however deep those lie. Each is within a sphere whose radius is about 0.4 of its atom's shortest bond, so a change in that bond at the face changes the value by that alone.", "The cut isn't flat, but goes round some atoms.", "The cut breaks 13.6 Cs–O (2.94 to 3.35 Å) and 3.9 Cr–O (2.01 to 2.02 Å) bonds per nm², for the two new faces together.", "With a U, the d or f electrons at a face may have several states, and no other was sought.", "The slab is bare and stoichiometric. A learned potential (PET-OMat) chose its cut and starting positions, from which r²SCAN+U relaxed it, with its middle held. A reconstruction may have been missed.", "The remaining notes are on the crystal's structure and ground state.", "In our tests on oxides, the gap in r²SCAN with a U missed measured ones by 0.5 eV on average, and was about as often too wide as too narrow.", "r²SCAN+U can choose the wrong magnetic order, or give one to a crystal that really has none."], "values": {"surface_energy_J_per_m2": 0.5, "ionisation_energy_eV": 6.0, "electron_affinity_eV": 2.64, "ionisation_energy_hse06_eV": 7.02, "electron_affinity_hse06_eV": 2.1, "gap_at_face_eV": 2.38, "filled_surface_states_above_valence_top_eV": 0.25, "empty_surface_states_below_conduction_bottom_eV": 0.73, "tensile_surface_stress_averaged_over_directions_N_per_m": 1.0, "outer_atoms_move_out_from_slab_middle_A": {"O": 0.0}, "moment_within_spheres_of_topmost_atoms_μB": {"Cr": 2.36}, "their_moment_within_spheres_in_the_crystal_μB": {"Cr": 2.42}}, "structure": {"cell": {"a": 7.689, "b": 9.898, "c": 8.348, "beta": 104.98}, "sites": [["Cs", "4e", 0.197, 0.2049, 0.04], ["Cr", "4e", 0.2407, 0.6016, 0.2592], ["P", "4e", 0.1292, 0.5947, 0.8335], ["P", "4e", 0.4232, 0.6264, 0.6827], ["O", "4e", 0.0173, 0.0031, 0.7673], ["O", "4e", 0.0935, 0.738, 0.7652], ["O", "4e", 0.1548, 0.5846, 0.0172], ["O", "4e", 0.3151, 0.5459, 0.7964], ["O", "4e", 0.318, 0.6022, 0.5059], ["O", "4e", 0.3889, 0.0668, 0.7698], ["O", "4e", 0.434, 0.7255, 0.2361]], "relaxed_in": "r²SCAN+U (U = 1 eV on Cr)", "starting_structure": "a calculated one from the Materials Project", "slab": {"atoms": 132, "thickness_A": 17.8, "surface_cell": {"a": 8.35, "b": 12.53, "gamma": 80.9}}}, "ground_state": {"method": "r²SCAN+U", "program": "dft", "energy_above_hull_meV_per_atom": 0, "magnetic_order": "antiferromagnetic"}, "run_times": {"this_property": ["The learned potential PET-OMat, first guess at the structure, which DFT may not use (44 atoms): 16 s on 4 vCPUs (AMD EPYC).", "The learned potential PET-OMat, screening and relaxations of candidate slabs, 4 runs: from 3.2 min (at most 96 atoms, 1 face) to 22 min (at most 200 atoms, 7 faces) on 16 vCPUs, summing to 38 min.", "r²SCAN+U relaxation in a fixed cell, 6 runs (spin-polarised, cell with vacuum): from 78 s (88 atoms, 4 k-points, 6 steps) to 5.1 min (132 atoms, 6 k-points, 7 steps) on 16 vCPUs (AMD EPYC), summing to 17 min.", "r²SCAN+U single point, 12 runs (spin-polarised): from 31 s (88 atoms, 2 k-points, cell with vacuum) to 3.7 min (132 atoms, 9 k-points, cell with vacuum) on 16 vCPUs, summing to 19 min.", "r²SCAN+U single point with band energies, 5 runs (spin-polarised): from 17 s (44 atoms, 8 k-points, bands at 1 k-point) to 7.7 min (132 atoms, 6 k-points, bands at 17 k-points, cell with vacuum) on 16 vCPUs (AMD EPYC), summing to 22 min.", "HSE06 single point with band energies (44 atoms, 8 k-points, bands at 4 k-points, spin-polarised): 2.0 min on 16 vCPUs (AMD EPYC).", "HSE06 single point, 3 runs (88 atoms, spin-polarised, cell with vacuum): from 3.1 min (2 k-points) to 6.6 min (4 k-points) on 16 vCPUs (AMD EPYC), summing to 16 min.", "Together these used 30 vCPU-hours.", "These runs were for 3 cuts of its faces together."]}}